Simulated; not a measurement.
{"formula": "NpI2Br2", "space_group": "P2/m", "property": "orbital make-up of the electronic states", "method": {"name": "r²SCAN+rVV10, with Löwdin's projections of the states", "program": "our DFT code", "known_error": "In our tests on 61 crystals, our DFT code and VASP agreed within 0.05 eV on a centre and 1 point on a share nine times in ten, but another choice of orbitals often changes a share by 10 to 60% of itself, and typically moves a centre by 0.1 eV, or by 0.3 for an early metal's d and 0.7 for a metal's p."}, "notes": ["Our DFT code projects the states on free atoms' orbitals, made orthogonal by Löwdin's method, and our own script averages over energy, so counts and shares are approximate.", "A shell's centre is the mean energy of the middle 80% of its filled states, over all its element's atoms, and its marks are the means around their 10% and 90% points. Its count includes its share of the bonds, so a formally empty shell has one too.", "Energies are from the valence-band top, and states are counted down to −12 eV, or −17 for Np 6d, I 5p and Br 4p. A shell may have gaps between its marks, so its centre is a mean and needn't be a level. Weight in a distant band can pull a mark far out, and the centre too.", "In reality the 5f states of Np are much changed by spin–orbit coupling and by correlation, which are left out, so their figures are only a rough guide.", "The shares of the highest filled and the lowest empty state are means over any states that are degenerate with them. Those within 0.3 eV can differ, since a flatter band nearby can outweigh that state.", "The rest of the states lies in shells that aren't named, such as most elements' outer s, or in no orbital, as between the atoms. Most metals' empty p shells aren't projected on, so their neighbours' counts and shares take in part of that weight.", "The d shell of Np is wide enough to take in part of the neighbours' states, so its weight in the filled states can be too high.", "These states are calculated without spin–orbit coupling, which would split Br 4p and I 5p.", "The remaining notes are on the crystal's structure and ground state.", "A partly filled 5f shell has several states in r²SCAN, and a calculation can end in one that is up to 0.1 eV per atom above the lowest, with another gap and another ranking of the magnetic orders. An order of the 5f electrons can distort a crystal far more here than it really does: in our tests it strained a cubic one by 3.5%.", "The ground state's moments on neptunium are the spins alone, without the orbital moments that spin–orbit coupling brings. The real moments on neptunium, and their order, may be quite different, or they may vanish.", "r²SCAN puts the filled 5f levels of neptunium too high and the empty ones too low, so the real gap may be much wider than r²SCAN's, as it was by 1.5 to 2 eV in our tests of three dioxides.", "r²SCAN+rVV10 can choose the wrong magnetic order, or give one to a crystal that really has none."], "values": {"filled_shells": {"Np 6d": {"electrons_per_atom": 2.2, "centre_eV": null, "lower_mark_eV": null, "upper_mark_eV": -0.9}, "Np 5f": {"electrons_per_atom": 4.0, "centre_eV": -0.93, "lower_mark_eV": -2.0, "upper_mark_eV": -0.3}, "I 5p": {"electrons_per_atom": 5.1, "centre_eV": -1.06, "lower_mark_eV": -2.6, "upper_mark_eV": -0.3}, "Br 4p": {"electrons_per_atom": 5.2, "centre_eV": -2.76, "lower_mark_eV": -3.7, "upper_mark_eV": -1.5}}, "shares_within_0.3_eV_of_the_valence_band_top_percent": {"I 5p": 68, "Np 5f": 26, "Br 4p": 4, "Np 6d": 2, "the rest": 1}, "shares_within_0.3_eV_of_the_conduction_band_bottom_percent": {"Np 5f": 78, "I 5p": 16, "Br 4p": 4, "Np 6d": 1, "the rest": 1}, "shares_of_the_highest_filled_state_percent": {"I 5p": 73, "Np 5f": 24, "Br 4p": 2, "the rest": 1}, "shares_of_the_lowest_empty_state_percent": {"Np 5f": 79, "I 5p": 15, "Br 4p": 3, "Np 6d": 1, "the rest": 1}}, "structure": {"cell": {"a": 6.64, "b": 4.28, "c": 6.891, "beta": 91.98}, "sites": [["Np", "1a", 0, 0, 0], ["I", "2m", 0.278, 0, 0.6863], ["Br", "2n", 0.2206, 0.5, 0.1799]], "relaxed_in": "r²SCAN+rVV10", "starting_structure": "a calculated one from the Alexandria database"}, "ground_state": {"method": "r²SCAN+rVV10", "program": "our DFT code", "energy_above_hull_meV_per_atom": 78, "magnetic_order": "antiferromagnetic"}, "notes_on_the_results": {"notes": ["Part of Np 6d lies far down, among the s bands, which pull its lower mark down to −13.3 eV, and can pull its centre too, which comes out at −3.80 eV, so neither is given as a value.", "The remaining notes are on the crystal's structure and ground state.", "The crystal's relaxation began in space group Cmmm with 5 atoms in the primitive cell, and didn't keep that symmetry."]}, "run_times": {"this_property": ["Our DFT code, r²SCAN+rVV10 single point with density of states, 2 runs (10 atoms, 8×8×8 k-mesh for the density of states, spin-polarised): 87 s (80 k-points) and 6.9 min (6×6×6 k-mesh) on 16 vCPUs."]}}